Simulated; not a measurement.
{"material": "amorphous Al₇₄P₁₆Si₁₀ oxide", "family": "silicate glasses and oxynitrides", "design": {"base": "Al", "second": "Si", "second_percent": 10, "third": "P", "third_percent": 16, "fourth": null, "fourth_percent": 0, "nitrogen": 0}, "nominal_atomic_percent": {"Al": 27.31, "O": 63.1, "P": 5.9, "Si": 3.69}, "method": "One cell of this glass, which learned potentials quenched from the melt and DFT then relaxed. One cell's values scatter about the glass's. Springs kept the hot anions from pairing. So fast a quench leaves more disorder than a real glass has, and the composition may really crystallise or unmix. VASP then calculated the cells in r²SCAN+rVV10 at one k-point, without spin. A cell counts as relaxed if no force is over 0.15 eV/Å. A learned potential proposes how the ions follow a strain or a field, and directions in which it slides are pinned. That can leave one cell's modulus a fifth too high. The moduli are Voigt's averages, an upper bound. Neighbours are counted within 1.32 times the cation's usual distance to its three nearest anions, and their means are over the cations. The mean bond length averages each kind of bond's median. The formation energy is from the elements' crystals and molecules, whose runs had their own cutoff and k-meshes, with no correction. The electrons' responses are plain r²SCAN's. The spectrum is of independent electrons on a finer mesh, with the empty bands raised by HSE06's shift. Tauc's line is fitted where α is 30,000 to 200,000 per cm, and no gap is given where it ends well below the cells' lowest transitions. The index is at 633 nm, from ε∞ in a finite field, with that spectrum's dispersion.", "check_against_measurements": {"summary": "Against measurements on dense films and bulk glasses of oxides and oxynitrides, this method's mean error, and its root-mean-square error in a change, were: density 1% low and 5% (45 cases); Young's modulus 18% low and 21% (29 cases); index 1% high and 3% (34 cases); dielectric constant κ 3% low and 37% (76 cases); Tauc gap 13% low and 23% (31 cases, and 1 with no value). Over amorphous materials of all sorts, they were 1% high and 2% for 50 bond lengths, and 1% high and 13% for 53 coordination numbers. No formation energy or thermal conductivity was compared.", "properties": {"density": {"bar": "met", "least_change_taken_as_resolved": "12%"}, "Young's modulus": {"bar": "missed, with an error in a change of 21% (23% among films), against a bar of 11% and 64% for predicting no change", "least_change_taken_as_resolved": "26%"}, "refractive index": {"bar": "missed, with an error in a change of 4.1% among films, against a bar of 3.5% and 19% for predicting no change", "least_change_taken_as_resolved": "7%"}, "dielectric constant κ": {"bar": "missed, with an error in a change of 37% (45% among films), against a bar of 15% and 90% for predicting no change", "least_change_taken_as_resolved": "57%"}, "Tauc gap": {"bar": "missed, with an error in a change of 23%, against a bar of 9% and 39% for predicting no change", "least_change_taken_as_resolved": "26%"}, "mean bond length": {"bar": "missed, with an error in a change of 2.7% among films, against a bar of 2% and 22% for predicting no change", "least_change_taken_as_resolved": "4%"}, "mean coordination number": {"bar": "missed, with an error in a change of 13% (15% among films), against a bar of 10% and 69% for predicting no change", "least_change_taken_as_resolved": "17%"}}}, "atoms_in_the_cell": {"Al": 28, "O": 65, "P": 6, "Si": 4}, "density_g_per_cm3": 2.83, "youngs_modulus_gpa": 113.939, "mean_coordination": 4.368, "mean_bond_length_angstrom": 1.747, "formation_energy_ev_per_atom": -3.041, "static_dielectric_constant": 6.35, "refractive_index": 1.591, "tauc_gap_ev": 6.33, "bulk_modulus_gpa": 70.565, "shear_modulus_gpa": 46.283, "electronic_dielectric_constant": 2.5, "hse06_gap_between_levels_at_gamma_ev": 5.965, "failures": [], "structure_from_the_learned_potential": {"cubic_cell_side_angstrom": 10.723, "positions_angstrom": {"Al": [[9.048, 2.298, 2.371], [9.411, 1.265, 10.245], [0.577, 3.432, 1.558], [4.148, 2.744, 4.983], [9.241, 7.911, 1.798], [7.325, 3.071, 5.821], [1.499, 2.328, 5.884], [2.603, 5.24, 3.088], [3.47, 9.497, 1.526], [6.9, 4.695, 2.197], [1.099, 6.767, 1.135], [5.994, 1.903, 2.207], [9.802, 6.856, 9.417], [5.194, 1.484, 8.225], [6.206, 7.83, 1.368], [0.817, 9.269, 2.19], [5.232, 4.673, 7.114], [3.662, 7.442, 6.86], [3.581, 1.567, 0.159], [0.4, 7.034, 4.409], [10.198, 4.068, 4.557], [8.331, 10.387, 1.896], [6.219, 10.632, 0.419], [7.409, 6.966, 7.537], [6.545, 5.824, 9.86], [3.134, 3.031, 8.267], [9.252, 1.198, 5.044], [2.518, 4.886, 5.668]], "O": [[2.075, 8.374, 1.26], [1.653, 2.361, 2.447], [0.761, 3.75, 10.556], [1.193, 5.162, 2.056], [8.052, 0.382, 0.209], [6.824, 6.091, 1.089], [10.057, 2.009, 0.981], [1.402, 10.44, 3.244], [9.842, 5.781, 4.66], [2.833, 0.248, 0.916], [8.97, 0.796, 3.301], [9.066, 2.613, 9.17], [1.978, 6.207, 4.483], [4.875, 5.145, 10.369], [6.82, 1.77, 8.793], [7.755, 6.734, 5.884], [8.132, 6.554, 9.108], [0.32, 7.604, 2.743], [7.46, 2.967, 2.177], [5.952, 7.691, 9.999], [0.319, 1.582, 4.696], [10.043, 3.642, 2.87], [6.06, 5.908, 7.998], [1.006, 1.706, 7.454], [8.95, 3.024, 5.184], [3.346, 3.354, 0.481], [5.687, 7.747, 3.174], [5.018, 1.002, 6.479], [7.198, 4.09, 9.88], [0.991, 9.984, 7.283], [6.805, 8.609, 7.802], [1.761, 6.085, 10.335], [4.371, 7.996, 5.326], [3.802, 9.384, 3.312], [3.397, 4.167, 4.205], [2.094, 4.346, 8.578], [7.355, 1.247, 5.47], [3.806, 5.666, 6.629], [0.036, 8.233, 5.572], [4.858, 3.331, 8.179], [5.308, 3.843, 1.884], [8.529, 7.515, 3.36], [5.27, 1.685, 3.951], [2.713, 1.564, 4.702], [10.116, 7.057, 0.458], [7.609, 3.697, 7.437], [1.977, 7.547, 7.134], [0.932, 4.001, 5.534], [7.707, 8.727, 1.288], [5.106, 9.223, 0.988], [5.67, 3.669, 5.654], [5.884, 9.815, 4.682], [6.677, 0.259, 2.223], [3.692, 5.626, 1.755], [4.352, 8.398, 8.177], [10.588, 5.364, 8.895], [7.417, 5.145, 3.791], [5.683, 10.191, 9.366], [3.025, 3.143, 6.48], [10.279, 8.02, 8.23], [10.419, 0.344, 9.117], [9.933, 9.599, 1.675], [3.555, 1.492, 9.078], [9.633, 0.537, 6.684], [5.281, 1.455, 0.607]], "P": [[4.91, 8.695, 4.088], [7.657, 3.073, 8.854], [4.285, 4.508, 0.865], [0.097, 0.462, 7.658], [5.688, 8.715, 8.849], [1.115, 4.892, 9.616]], "Si": [[0.607, 8.367, 7.073], [8.262, 6.371, 4.424], [5.877, 0.642, 5.139], [1.55, 1.245, 3.576]]}}, "structure_relaxed_by_dft": {"cubic_cell_side_angstrom": 10.71, "positions_angstrom": {"Al": [[9.046, 2.299, 2.378], [9.404, 1.263, 10.243], [0.582, 3.43, 1.555], [4.145, 2.743, 4.976], [9.227, 7.901, 1.789], [7.316, 3.062, 5.821], [1.501, 2.325, 5.882], [2.604, 5.237, 3.085], [3.464, 9.484, 1.517], [6.892, 4.69, 2.19], [1.097, 6.756, 1.126], [5.985, 1.908, 2.203], [9.783, 6.85, 9.399], [5.191, 1.436, 8.234], [6.194, 7.82, 1.354], [0.815, 9.256, 2.184], [5.221, 4.662, 7.111], [3.656, 7.429, 6.842], [3.572, 1.571, 0.161], [0.398, 7.036, 4.4], [10.184, 4.069, 4.558], [8.321, 10.372, 1.901], [6.214, 10.618, 0.422], [7.401, 6.955, 7.53], [6.532, 5.814, 9.845], [3.138, 3.014, 8.249], [9.239, 1.19, 5.046], [2.512, 4.884, 5.659]], "O": [[2.073, 8.361, 1.249], [1.659, 2.36, 2.447], [0.731, 3.763, 10.545], [1.2, 5.158, 2.045], [8.039, 0.384, 0.208], [6.816, 6.084, 1.078], [10.057, 2.004, 0.989], [1.394, 10.415, 3.254], [9.832, 5.782, 4.645], [2.828, 0.256, 0.929], [8.963, 0.792, 3.3], [9.055, 2.616, 9.175], [1.969, 6.201, 4.472], [4.863, 5.143, 10.35], [6.816, 1.767, 8.781], [7.752, 6.735, 5.88], [8.115, 6.542, 9.104], [0.316, 7.591, 2.729], [7.457, 2.966, 2.183], [5.933, 7.691, 9.985], [0.318, 1.583, 4.697], [10.042, 3.646, 2.869], [6.049, 5.899, 7.988], [1.01, 1.704, 7.452], [8.935, 3.017, 5.172], [3.335, 3.356, 0.482], [5.68, 7.733, 3.161], [5.011, 0.981, 6.48], [7.18, 4.082, 9.869], [0.992, 9.975, 7.282], [6.801, 8.601, 7.802], [1.757, 6.076, 10.313], [4.368, 7.971, 5.31], [3.789, 9.353, 3.301], [3.391, 4.161, 4.196], [2.091, 4.321, 8.579], [7.347, 1.238, 5.46], [3.799, 5.655, 6.624], [0.027, 8.239, 5.559], [4.859, 3.309, 8.166], [5.308, 3.837, 1.867], [8.522, 7.527, 3.358], [5.263, 1.684, 3.944], [2.716, 1.558, 4.702], [10.097, 7.038, 0.451], [7.614, 3.689, 7.43], [1.97, 7.535, 7.118], [0.928, 3.996, 5.536], [7.694, 8.718, 1.282], [5.101, 9.221, 0.986], [5.662, 3.664, 5.652], [5.866, 9.793, 4.665], [6.667, 0.263, 2.222], [3.694, 5.619, 1.754], [4.347, 8.392, 8.151], [10.582, 5.369, 8.862], [7.408, 5.148, 3.78], [5.66, 10.189, 9.346], [3.026, 3.144, 6.467], [10.254, 8.019, 8.217], [10.41, 0.349, 9.112], [9.92, 9.588, 1.667], [3.543, 1.482, 9.073], [9.621, 0.538, 6.688], [5.274, 1.457, 0.603]], "P": [[4.901, 8.672, 4.076], [7.648, 3.068, 8.846], [4.281, 4.506, 0.858], [0.1, 0.464, 7.656], [5.673, 8.71, 8.832], [1.109, 4.887, 9.596]], "Si": [[0.602, 8.361, 7.062], [8.255, 6.374, 4.416], [5.866, 0.632, 5.134], [1.55, 1.237, 3.575]]}}, "run_times": ["melt and quench on the learned potential PET-MAD-S 1.6 (with VASP's single points, to correct its pressure), 6 runs (100 to 103 atoms): 5,012 to 8,479 s each on 4 vCPUs (AMD EPYC).", "r²SCAN+rVV10 relaxation in VASP, 6 runs (100 to 103 atoms): 224 to 359 s each on 16 vCPUs (AMD EPYC, Intel Xeon).", "r²SCAN response to a field in VASP, 4 runs (100 to 103 atoms): 802 to 1,110 s each on 16 vCPUs (AMD EPYC).", "r²SCAN+rVV10 force constants in VASP, 4 runs (100 to 103 atoms): 434 to 740 s each on 16 vCPUs (AMD EPYC, Intel Xeon).", "r²SCAN+rVV10 elastic constants in VASP, 6 runs (100 to 103 atoms): 522 to 833 s each on 16 vCPUs (AMD EPYC, Intel Xeon).", "HSE06 levels in VASP, 4 runs (100 to 103 atoms): 85 to 148 s each on 16 vCPUs (AMD EPYC, Intel Xeon).", "r²SCAN optical spectrum in VASP, 4 runs (100 to 103 atoms): 532 to 639 s each on 16 vCPUs (AMD EPYC, Intel Xeon)."]}